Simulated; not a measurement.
{"formula": "Ba3LaNb3O12", "space_group": "R3m", "property": "electric field gradients and quadrupole couplings", "method": {"name": "r²SCAN", "program": "dft", "known_error": "In our tests on 74 crystals, 83 quadrupole couplings of various elements lay typically 10% from the measured ones, and within 25% four times in five, though small ones can be far off."}, "notes": ["The gradients are for atoms at rest. Vzz is the tensor's principal value of largest size. A coupling is the size of eQVzz/h, for the isotope's tabulated quadrupole moment Q (Stone, IAEA, INDC(NDS)-0833, 2021). A site's number counts its element's sites in the structure's order.", "The remaining notes are on the crystal's structure and ground state.", "In a wide-gap oxide of Ti, V, Nb, Ta, Mo or W, the gap in r²SCAN is typically 0 to 15% below the measured edge of absorption, by our tests."], "caution": "Some of these results are doubtful; see the notes after them.", "values": {"sites": {"Ba1": {"Vzz_1e21_V_per_m2": -4.03, "asymmetry": 0.0, "isotope": "137Ba", "quadrupole_coupling_size_MHz": 23.0, "highest_NQR_line_MHz": 11.5}, "Ba2": {"Vzz_1e21_V_per_m2": -3.09, "asymmetry": 0.0, "isotope": "137Ba", "quadrupole_coupling_size_MHz": 17.6, "highest_NQR_line_MHz": 8.82}, "Ba3": {"Vzz_1e21_V_per_m2": -2.27, "asymmetry": 0.0, "isotope": "137Ba", "quadrupole_coupling_size_MHz": 12.9, "highest_NQR_line_MHz": 6.46}, "La": {"Vzz_1e21_V_per_m2": -4.78, "asymmetry": 0.0, "isotope": "139La", "quadrupole_coupling_size_MHz": 23.8, "highest_NQR_line_MHz": 5.1}, "Nb1": {"Vzz_1e21_V_per_m2": 1.12, "asymmetry": 0.0, "Vzz_axis": "along c", "isotope": "93Nb", "quadrupole_coupling_size_MHz": 8.68, "highest_NQR_line_MHz": 1.45}, "Nb2": {"Vzz_1e21_V_per_m2": 5.74, "asymmetry": 0.0, "Vzz_axis": "along c", "isotope": "93Nb", "quadrupole_coupling_size_MHz": 44.4, "highest_NQR_line_MHz": 7.4}, "Nb3": {"Vzz_1e21_V_per_m2": 3.93, "asymmetry": 0.0, "Vzz_axis": "along c", "isotope": "93Nb", "quadrupole_coupling_size_MHz": 30.4, "highest_NQR_line_MHz": 5.07}, "O1": {"Vzz_1e21_V_per_m2": 1.35, "asymmetry": 0.74, "isotope": "17O", "quadrupole_coupling_size_MHz": 0.837, "highest_NQR_line_MHz": 0.231}, "O2": {"Vzz_1e21_V_per_m2": -1.98, "asymmetry": 0.36, "isotope": "17O", "quadrupole_coupling_size_MHz": 1.23, "highest_NQR_line_MHz": 0.36}, "O3": {"Vzz_1e21_V_per_m2": 3.07, "asymmetry": 0.99, "isotope": "17O", "quadrupole_coupling_size_MHz": 1.9, "highest_NQR_line_MHz": 0.504}, "O4": {"Vzz_1e21_V_per_m2": 2.15, "asymmetry": 0.12, "isotope": "17O", "quadrupole_coupling_size_MHz": 1.33, "highest_NQR_line_MHz": 0.397}}}, "structure": {"cell": {"a": 5.757, "c": 27.618}, "sites": [["Ba", "3a", 0, 0, 0], ["Ba", "3a", 0, 0, 0.157], ["Ba", "3a", 0, 0, 0.5785], ["La", "3a", 0, 0, 0.4326], ["Nb", "3a", 0, 0, 0.2896], ["Nb", "3a", 0, 0, 0.7134], ["Nb", "3a", 0, 0, 0.8646], ["O", "9b", 0.1639, 0.8361, 0.3292], ["O", "9b", 0.1671, 0.8329, 0.4977], ["O", "9b", 0.1652, 0.8348, 0.7445], ["O", "9b", 0.1679, 0.8321, 0.9129]], "relaxed_in": "r²SCAN", "starting_structure": "a calculated one from the Alexandria database"}, "ground_state": {"method": "r²SCAN", "program": "dft", "energy_above_hull_meV_per_atom": 49, "magnetic_order": "none"}, "notes_on_the_results": {"notes": ["By Löwdin's projections, Nb1's d orbitals hold 3.07 electrons, and dxy + dx²−y² − (dxz + dyz)/2 − dz² is +0.01, with z along the axis of Vzz; Nb2's d orbitals hold 3.13 electrons, and dxy + dx²−y² − (dxz + dyz)/2 − dz² is +0.08, with z along the axis of Vzz; Nb3's d orbitals hold 3.07 electrons, and dxy + dx²−y² − (dxz + dyz)/2 − dz² is +0.06, with z along the axis of Vzz. These counts move charge from anions to cations, so they compare only between sites with like neighbours, and to about 0.03 electron. A positive imbalance makes Vzz more positive, but uneven p orbitals, which aren't counted, often outweigh it.", "Where the asymmetry is near 1, Vzz's sign and axis say little."]}, "run_times": {"this_property": ["r²SCAN single point with electric field gradients (19 atoms, 196 k-points): 32 s on 4 vCPUs (AMD EPYC).", "r²SCAN single point (19 atoms, 196 k-points): 40 s on 4 vCPUs (AMD EPYC).", "Together these used 4.8 vCPU-minutes."]}}